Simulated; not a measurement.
{"material": "C2/c Ta₂O₅(100) on Fm-3m Cu(110)", "what": "A dielectric film's permittivity, and the inverse capacitance of its ideal interface, calculated in r²SCAN+rVV10", "check_against_measurements": "The interface capacitance from this method failed its check against measurements, so it is only an ideal, abrupt interface's and shouldn't be taken for a real device's. On six measured capacitors it did worse than guessing, being about 60 m²/F too low for two of amorphous Al₂O₃, for which sapphire stood in, and from 7 too low to 9 too high for the others. The permittivities were far better than guessing, but also missed the bars that were set beforehand: the static one through a few crystals with soft modes, and the electronic one narrowly.", "cell": {"method": "Both lattices are from r²SCAN+rVV10 in VASP, and the electrode is strained to fit the film. This is the pair's smallest fit, whose faces needn't be those that would grow. The learned potential PET-MAD, with D3's dispersion, relaxed 32 placings and chose the endings and how the two lie. r²SCAN+rVV10 in our DFT code then relaxed the stack to 0.01 eV/Å, within any symmetry that it nearly had, and with the electrode's last 3 Å held where that potential left it. The DFT runs have no spin. It wasn't searched for unstable modes, and nothing tests whether the two would react.", "film": {"bulk_lattice_lengths_A": [12.798, 4.838, 5.511], "atoms": 112, "thickness_between_outer_atoms_A": 23.7, "plane_at_the_interface_before_relaxing": "4 O"}, "electrode": {"bulk_lattice_lengths_A": [3.569, 3.569, 3.569], "atoms": 48, "thickness_between_outer_atoms_A": 8.7, "plane_at_the_interface_before_relaxing": "6 Cu", "strain_in_the_plane": "+2.9% and −4.2%"}, "shortest_distance_across": "1.96 Å, from the electrode's Cu to the film's O"}, "warnings": ["This is the B form of Ta₂O₅, which is made under pressure, and not the form of usual films."], "with_frozen_ions": {"method": "r²SCAN+rVV10, with electrons and then holes drawn in by a charged sheet over the film. The ions are frozen.", "program": "our DFT code", "no_value": "The gate changed the filling of the film's own levels by more than our limit, which is 2% of the added carriers, with both electrons and holes. That says nothing of a real stack's leakage, since this functional's gaps are too narrow and the levels may belong to the film's cut faces."}, "bulk_crystal": {"method": "The dielectric response of the film's bulk crystal in r²SCAN+rVV10, along the film's normal, at 0 K and in a fixed cell", "program": "our DFT code", "known_error": "Against measurements, the electronic value was 5% too high on average (41 crystals). The static one was a median of 5% off (43), but up to 60% too high where a mode is soft, and over three times too high in rutile.", "pressure_at_this_lattice_GPa": 0.1, "static_permittivity": 28.0, "electronic_permittivity": 5.12}, "structure": {"about": "As relaxed above. The first 112 atoms are the film's.", "cell_in_the_plane_A": [[4.838, 0.0], [0.0, 11.022]], "symbols": "O O Ta Ta O O O O O O Ta Ta O O O O Ta Ta O O O O O O Ta Ta O O O O Ta Ta O O O O O O Ta Ta O O O O Ta Ta O O O O O O Ta Ta O O O O Ta Ta O O O O O O Ta Ta O O O O Ta Ta O O O O O O Ta Ta O O O O Ta Ta O O O O O O Ta Ta O O O O Ta Ta O O O O O O Ta Ta O O Cu Cu Cu Cu Cu Cu Cu Cu Cu Cu Cu Cu Cu Cu Cu Cu Cu Cu Cu Cu Cu Cu Cu Cu Cu Cu Cu Cu Cu Cu Cu Cu Cu Cu Cu Cu Cu Cu Cu Cu Cu Cu Cu Cu Cu Cu Cu Cu", "positions_A": "2.57 3.57 40.22; 2.27 0.81 40.22; 3.50 2.06 39.41; 1.34 4.81 39.41; 4.70 0.54 39.37; 0.14 3.30 39.37; 1.94 4.91 37.62; 2.90 2.15 37.62; 0.28 1.27 36.28; 4.56 4.02 36.28; 1.23 5.25 35.89; 3.61 2.49 35.89; 2.07 3.46 35.08; 2.77 0.70 35.08; 0.35 5.15 33.97; 4.49 2.39 33.97; 1.19 3.35 33.15; 3.65 0.59 33.16; 2.14 1.82 32.77; 2.70 4.58 32.77; 4.37 0.96 31.42; 0.47 3.72 31.42; 2.70 2.85 30.07; 2.14 0.10 30.07; 3.65 1.32 29.69; 1.19 4.08 29.69; 4.49 5.04 28.88; 0.35 2.28 28.88; 2.77 1.22 27.77; 2.07 3.97 27.77; 3.61 4.93 26.96; 1.23 2.17 26.96; 4.56 3.40 26.57; 0.28 0.65 26.57; 1.95 2.54 25.22; 2.89 5.30 25.22; 0.28 4.43 23.87; 4.56 1.68 23.87; 1.23 2.90 23.49; 3.61 0.15 23.49; 2.07 1.10 22.67; 2.77 3.86 22.68; 0.35 2.79 21.57; 4.49 0.04 21.56; 1.20 1.00 20.77; 3.65 3.75 20.76; 2.14 4.98 20.35; 2.71 2.22 20.36; 4.39 4.11 19.05; 0.52 1.30 19.00; 2.66 0.35 17.03; 2.24 3.07 17.49; 3.71 4.27 17.27; 1.13 1.54 17.24; 4.66 2.70 16.52; 0.32 5.37 16.51; 2.57 9.08 40.22; 2.27 6.32 40.22; 3.50 7.57 39.41; 1.34 10.32 39.41; 4.70 6.05 39.37; 0.14 8.81 39.37; 1.94 10.42 37.62; 2.90 7.66 37.62; 0.28 6.78 36.28; 4.56 9.54 36.28; 1.23 10.76 35.89; 3.61 8.01 35.89; 2.07 8.97 35.08; 2.77 6.21 35.08; 0.35 10.66 33.97; 4.49 7.90 33.97; 1.19 8.86 33.15; 3.65 6.10 33.16; 2.14 7.33 32.77; 2.70 10.09 32.77; 4.37 6.47 31.42; 0.47 9.23 31.42; 2.70 8.36 30.07; 2.14 5.61 30.07; 3.65 6.84 29.69; 1.19 9.59 29.69; 4.49 10.55 28.88; 0.35 7.79 28.88; 2.77 6.73 27.77; 2.07 9.48 27.77; 3.61 10.44 26.96; 1.23 7.68 26.96; 4.56 8.91 26.57; 0.28 6.16 26.57; 1.95 8.05 25.22; 2.89 10.80 25.22; 0.28 9.94 23.86; 4.56 7.19 23.86; 1.23 8.41 23.49; 3.61 5.66 23.49; 2.07 6.62 22.66; 2.77 9.37 22.67; 0.36 8.31 21.55; 4.49 5.56 21.56; 1.19 6.51 20.75; 3.64 9.26 20.77; 2.13 10.48 20.37; 2.71 7.73 20.36; 4.29 9.66 19.00; 0.50 6.89 19.00; 2.71 5.89 17.44; 2.17 8.62 17.30; 3.71 9.76 17.22; 1.16 6.97 17.22; 4.57 8.15 16.48; 0.24 10.92 16.48; 3.80 9.69 6.00; 2.59 0.51 7.12; 3.80 9.69 8.43; 2.59 0.52 9.68; 3.80 9.70 10.90; 2.59 0.53 12.20; 3.78 9.69 13.40; 2.60 0.49 14.66; 3.80 6.02 6.00; 2.59 7.86 7.12; 3.80 6.02 8.43; 2.59 7.86 9.66; 3.80 6.00 10.91; 2.59 7.85 12.13; 3.79 6.02 13.42; 2.57 7.86 14.56; 3.80 2.35 6.00; 2.59 4.18 7.12; 3.80 2.35 8.43; 2.59 4.18 9.64; 3.80 2.35 10.92; 2.59 4.18 12.12; 3.80 2.35 13.46; 2.58 4.20 14.54; 1.38 9.69 6.00; 0.17 0.51 7.12; 1.38 9.69 8.43; 0.17 0.52 9.67; 1.38 9.70 10.90; 0.17 0.52 12.17; 1.39 9.69 13.39; 0.18 0.44 14.59; 1.38 6.02 6.00; 0.17 7.86 7.12; 1.38 6.02 8.43; 0.17 7.86 9.67; 1.38 6.01 10.91; 0.16 7.85 12.16; 1.37 6.04 13.44; 0.16 7.89 14.58; 1.38 2.35 6.00; 0.17 4.18 7.12; 1.38 2.35 8.43; 0.17 4.18 9.67; 1.38 2.35 10.92; 0.18 4.18 12.22; 1.38 2.34 13.49; 0.16 4.23 14.70"}, "run_times": ["structure search with the learned potential PET-MAD and D3 (160 atoms): 350 s on 16 vCPUs (AMD EPYC).", "r²SCAN+rVV10 relaxation of the stack in our DFT code (160 atoms): 1,072 s on 32 vCPUs (AMD EPYC).", "r²SCAN+rVV10 gating of the stack with frozen ions in our DFT code, 2 runs (160 atoms): 937 to 1,161 s each on 32 vCPUs (AMD EPYC).", "r²SCAN+rVV10 dielectric response of the bulk crystal in our DFT code (14 atoms): 169 s on 16 vCPUs (AMD EPYC)."]}